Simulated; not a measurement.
{"formula": "GaV3O9", "space_group": "C2/c", "property": "Seebeck coefficient against doping and temperature", "of": {"carriers": "holes"}, "method": {"name": "Boltzmann equation at a constant relaxation time, on HSE06's bands with spin–orbit coupling, as our own script fitted them to its levels and r²SCAN's", "program": "The DFT code and BoltzTraP2 26.3.1", "known_error": "In our only tests with gaps over 1 eV in r²SCAN, on three oxides and TiCoSb, whose gaps reach 2.2 eV, it fell short of all 14 measured coefficients, typically by a third. Our checks add no k-points between the lines that a note describes, so a value can occasionally be off by several times what they show, above all where many bands cross near an edge, as in a supercell."}, "notes": ["Each mass is that of one parabolic band with as many holes and the same conductivity or Seebeck coefficient.", "The values without an axis are for grains of all orientations side by side. In so low a symmetry the axes are the conductivity's principal ones, which are found anew at each doping and temperature.", "While one sign of carrier conducts, the coefficient depends on how the relaxation time changes with energy, and not on its length. The second set of values has scattering in proportion to the density of states, which in doped crystals missed measurements by more, nearly always falling short, and sometimes had the wrong sign.", "Doping only moves the Fermi level in the static crystal's bands, which is crude at 10²¹ per cm³. Phonon drag and polarons are left out, and whether the crystal can be so doped or so heated isn't calculated.", "The remaining notes are on the crystal's structure and ground state.", "In our tests on thirteen oxides of pentavalent V, the gap in r²SCAN was from 13% narrower than the measured one to 30% wider, and more often wider."], "caution": "Some of these results are doubtful; see the notes after them.", "values": {"net_doping_per_cm3": [1e+18, 1e+19, 1e+20, 1e+21], "seebeck_coefficient_microvolt_per_K": {"300 K": [752, 553, 355, 157], "600 K": [800, 601, 403, 203], "900 K": [832, 633, 435, 236]}, "seebeck_coefficient_with_scattering_by_density_of_states_microvolt_per_K": {"300 K": [727, 529, 334, 156], "600 K": [795, 597, 398, 201], "900 K": [823, 624, 426, 227]}, "seebeck_coefficient_by_axis_microvolt_per_K": {"best conducting": {"300 K": [761, 562, 364, 164], "600 K": [799, 600, 402, 200], "900 K": [823, 624, 426, 226]}, "second": {"300 K": [710, 512, 314, 122], "600 K": [791, 593, 395, 203], "900 K": [848, 650, 452, 259]}, "third": {"300 K": [750, 551, 352, 150], "600 K": [815, 617, 418, 224], "900 K": [867, 669, 471, 276]}}, "conductivity_over_relaxation_time_1e18_per_ohm_m_s": {"300 K": [0.0035, 0.035, 0.35, 3.1], "600 K": [0.0025, 0.025, 0.25, 2.3], "900 K": [0.002, 0.02, 0.2, 1.9]}, "conductivity_over_relaxation_time_by_axis_1e18_per_ohm_m_s": {"best conducting": {"300 K": [0.0077, 0.077, 0.77, 7.2], "600 K": [0.0057, 0.057, 0.57, 5.3], "900 K": [0.0045, 0.045, 0.44, 4.2]}, "second": {"300 K": [0.0017, 0.017, 0.16, 1.2], "600 K": [0.00098, 0.0098, 0.096, 0.85], "900 K": [0.00079, 0.0079, 0.079, 0.74]}, "third": {"300 K": [0.0011, 0.011, 0.11, 0.96], "600 K": [0.0008, 0.008, 0.079, 0.75], "900 K": [0.00072, 0.0072, 0.071, 0.69]}}, "fermi_level_below_the_valence_band_top_eV": {"300 K": [-0.17, -0.11, -0.05, 0.02], "600 K": [-0.39, -0.27, -0.15, -0.02], "900 K": [-0.62, -0.45, -0.27, -0.08]}, "conductivity_mass_in_electron_masses": {"300 K": [8.1, 8.1, 8.2, 9.1], "600 K": [11, 11, 11, 12], "900 K": [14, 14, 14, 15]}, "seebeck_mass_in_electron_masses": {"300 K": [7.4, 7.4, 7.3, 6.5], "600 K": [5.3, 5.3, 5.3, 4.9], "900 K": [4.6, 4.6, 4.5, 4.4]}, "highest_power_factor_over_relaxation_time_1e10_W_per_m_K2_s": {"300 K": 7.9, "600 K": 9.5, "900 K": 10}, "doping_at_that_power_factor_per_cm3": {"300 K": 7e+20, "600 K": 1e+21, "900 K": 1e+21}, "seebeck_coefficient_at_that_power_factor_microvolt_per_K": {"300 K": 187, "600 K": 203, "900 K": 236}, "gap_of_these_bands_eV": 3.95}, "structure": {"cell": {"a": 13.937, "b": 6.938, "c": 9.948, "beta": 125.86}, "sites": [["Ga", "4c", 0.25, 0.25, 0], ["V", "4e", 0, 0.4815, 0.25], ["V", "8f", 0.1228, 0.1033, 0.1814], ["O", "4a", 0, 0, 0], ["O", "8f", 0.0732, 0.3318, 0.1949], ["O", "8f", 0.1007, 0.3823, 0.9082], ["O", "8f", 0.1645, 0.0321, 0.8443], ["O", "8f", 0.2334, 0.1286, 0.1637]], "relaxed_in": "r²SCAN", "starting_structure": "a calculated one from the Alexandria database"}, "ground_state": {"method": "r²SCAN", "program": "dft", "energy_above_hull_meV_per_atom": 5, "magnetic_order": "none"}, "notes_on_the_results": {"notes": ["The holes are so heavy that they may hop rather than move in bands, which the calculation assumes.", "The bands are r²SCAN's, corrected by a fit to HSE06's own levels at 36 k-points. Near the edges the fit misses a point that is left out of it by about 6 meV, on average.", "The bands have a gap of 3.95 eV, against a gap of 2.81 eV in r²SCAN with spin–orbit coupling.", "Within 0.3 eV of their top, the valence bands have maxima at Γ (one valley), at the zone-boundary point k = (1, 0, 0) (one valley, 0.02 eV lower), at Γ (one valley, 0.12 eV lower), at a point near k = (0.1, 0, 0.3) (2 valleys, 0.25 eV lower) and further off at other points. Here k is in the reciprocal axes of the conventional cell. Valleys with a barrier of under 15 meV between them count as one. Where two bands cross, the interpolation can make the crossing look like a valley.", "The sums count the calculated bands' states within 1.2 eV of the band edges, with BoltzTraP2's limit on the Fermi function's argument (fd._FD_XMAX) set to 60. For the second set, our script finds the mean squared velocity at each energy in bins of 0.005 meV, on up to eight randomly shifted k-meshes.", "BoltzTraP2 interpolated the bands from 426 k-points that symmetry leaves distinct, and misses further points near the edges by about 1 meV. The crystal's lattice planes lie up to 8.1 Å apart, so each k-point near a band edge was put on a line of 16 across the zone, at right angles to those planes. As a check, the sums were repeated with lines of half as many, and with a Fourier series that is smoother from one line to the next, each time with other random shifts. That changes the given tables of Seebeck coefficients and conductivities by 3% or less, with a coefficient's size taken as at least 86 μV/K and at most 500.", "The highest power factor is sought among the dopings of 10¹⁷ to 10²¹ per cm³ that give the coefficient the carriers' own sign, and leave the Fermi level within 0.5 eV of the gap. At 600 and 900 K it is still rising at one of those limits."]}, "run_times": {"this_property": ["r²SCAN+SOC single point with band energies, 5 runs (26 atoms, 30 k-points): from 18 s (bands at 6 k-points) to 55 s (bands at 56 k-points) on 16 vCPUs (AMD EPYC), summing to 3.3 min.", "Gaussian-process model of a hybrid's correction to the bands, 3 runs: 1 to 2 s each on 4 vCPUs (AMD EPYC), summing to 5 s.", "HSE06+SOC single point with band energies, 4 runs (26 atoms, 12 k-points, light settings): from 73 s (bands at 6 k-points) to 1.7 min (bands at 9 k-points) on 32 vCPUs (AMD EPYC), summing to 5.5 min.", "r²SCAN+SOC single point with band energies, 5 runs (26 atoms, 30 k-points): from 47 s to 2.4 min (both of those: bands at 61 k-points) on 16 vCPUs (Intel Xeon), summing to 9.2 min.", "BoltzTraP2, band interpolation and Boltzmann transport, 3 runs (26 atoms, 23 bands): from 25 s (218 irreducible k-points) to 28 s (426 irreducible k-points) on 4 vCPUs (AMD EPYC), summing to 79 s.", "BoltzTraP2, band interpolation and search for valleys (26 atoms, 23 bands, 126 irreducible k-points): 2 s on 4 vCPUs (AMD EPYC).", "Together these used 6.4 vCPU-hours."]}}